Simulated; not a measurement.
{"title": "On NiF₂(110), one Ni atom takes 1 acac in exchange for the surface's halide", "sort": "ligand exchange", "process": "A model of a step in thermal atomic layer etching. Materials and reagents are varied systematically, so this pair needn't be a known or workable etch.", "surface": "NiF₂(110). The reacting atom is one of the top Ni atoms, chosen for its low coordination. It starts with 5 F as neighbours, of which no F is terminal.", "notation": "Each energy is that of its equation's right side less the left, so it's negative where energy is released. What isn't in square brackets is a gas. acac is acetylacetonate.", "series": [{"series": "On fluorides and fluorinated surfaces, a metal atom takes 1 acac in exchange for the surface's halide", "what_changes": "the surface", "here": "NiF₂(110)"}, {"series": "On the (110) face of a rutile difluoride, a metal atom takes 1 acac in exchange for the surface's halide", "what_changes": "the compound", "here": "NiF₂"}, {"series": "On NiF₂(110), one Ni atom takes 1 of an anionic ligand in exchange for the surface's halide", "what_changes": "the ligand", "here": "acac"}, {"series": "On NiF₂(110), one Ni atom takes one acac after another", "what_changes": "their number", "here": 1}], "method": {"slab": "The slab was cut from the crystal, at r²SCAN+rVV10's lattice, as a stoichiometric and nonpolar one whose ending the learned potential PET-MAD chose. Both its sides were relaxed in r²SCAN+rVV10 before its lowest atoms were held. Its ions start in high spin, in an antiferromagnetic order. The searches for lower electronic states keep that order, and no Hubbard U is used. For this record DFT relaxed all but the 30 held atoms of the slab's 108 (Ni₃₆F₇₂), in a periodic cell of 11.26 by 11.26 Å at 109° (1.20 nm²) that is 30 Å high.", "dft": "Plane-wave PAW DFT in our DFT code, with a cutoff of 570 eV (around which the plane waves fade out), the Γ point alone, Gaussian smearing of 0.02 eV and a dipole correction. Each gas is one molecule in a box, at the same cutoff. Structures were converged on r²SCAN+rVV10's own forces, to 0.03 eV/Å unless a doubt says otherwise, by our optimiser, in which a learned potential only chooses the next point. Each energy is then a single point with a search for lower electronic states, magnetic ones included. The values in HSE06-D3(BJ), rev-vdW-DF2, RPBE and ωB97M-V are such single points on r²SCAN+rVV10's structures, and not those methods' own minima or saddles. RPBE has no dispersion term, so can put a state that dispersion binds, as it does a large adsorbed molecule, far too high.", "search": "Each changed surface was searched with the potential PET-MAD-S 1.6, learned from r²SCAN without spin, with D3(BJ) added, in 144 to 528 relaxations from random starts, short hot dynamics, ligands placed anew and hops of anions. That potential was shown Mg in place of Ni, and Zn for the reacting atom. The lowest forms were then annealed and ranked again by a second learned potential, for further starts. Only forms in which every ligand is whole and bonded to the reacting atom, and no other metal atom has moved by over 1.6 Å, were counted. Those counts include a deeper search, from new starts and with more moves of anions, for the surface without its Ni atom and 2 F. The vacancy was also searched without the limit on moves. More starts were then made from these states' forms and their relatives' (with other ligands, or more or fewer, on this slab or a like one), and most were first relaxed and ranked with a second learned potential. Such a start led DFT to the given form of [the surface without its Ni atom and 2 F]. This record's counts and times leave out that ranking, and the starts that weren't kept. Molecules' shapes and spins were searched with the learned potential OrbMol-v2. DFT relaxed the lowest one or few of each, and its own lowest is given. A lower form may exist.", "crystal": "The bulk crystal is NiF₂ in the space group P4_2/mnm, relaxed in r²SCAN+rVV10, with a 5×5×7 mesh of k-points. It starts as an antiferromagnet, and its largest moment in μB ends at 1.8 in HSE06-D3(BJ), 1.6 in RPBE, 1.6 in rev-vdW-DF2, 1.7 in r²SCAN+rVV10 and 1.8 in ωB97M-V."}, "known_errors": ["This sort missed our check against the temperatures at which chlorosilanes and TiCl₄ begin to etch fluoride powders, which tests only an order. Over 17 cases, the energy of an atom's whole removal from one flat face in r²SCAN+rVV10 put 28 of 38 like pairs (74%) in the measured order, where the mark was 75% and chance gives 50%. Those cases rest on seven slabs, and no other ligand or sort of surface was tested.", "A search with twice the effort and another seed led DFT to a form of one of the changed surfaces over 0.1 eV lower in 11 of 46 repeated cases (by up to 1.33 eV). Those repeats were made without any deeper search. On halides, slabs with 1.5 to 2.1 times the atoms changed 12 cases' energies by 0.076 eV on average (2.1% of their mean size), and by at most 0.22. VASP, on the same structures and where it found the same total moments, changed 26 cases' energies by 0.035 eV on average (1.3% of their mean size), and by at most 0.18. A finer k-mesh changed 24 cases' energies by 0.007 eV on average (0.2% of their mean size), and by at most 0.08.", "With two or more ligands on the atom, one search alone can miss a far lower form. ", "Molecules and crystals passed our check of the changes between like cases, against measured or tabulated enthalpies, which include the vibrations that these energies lack. r²SCAN+rVV10's mean errors, with their shares of the enthalpies' mean size, were 0.17 eV (5%) for 19 sublimations of halides, 0.10 eV (9%) for 13 gaseous dimers and adducts, 0.31 eV (33%) for 9 gas reactions that each exchange two to four F for Cl (half of it from InF₃ alone) and 0.33 eV (35%) for 4 reactions that form gaseous acetylacetonates. In the first two groups its values mostly lie above the enthalpies. On r²SCAN+rVV10's structures the four shares were 4, 8, 50 and 52% in HSE06-D3(BJ); 11, 10, 39 and 46% in rev-vdW-DF2; 43, 42, 41 and 53% in RPBE; 4, 5, 35 and 24% in ωB97M-V.", "Energies are electronic ones, extrapolated to no smearing, with no zero-point, thermal or entropy terms and no spin–orbit coupling. They hold for this slab and coverage, and the slab's size wasn't varied for this case.", "These are differences between minima. No barrier was calculated, nor any decomposition of the ligands, and each gas is the one written molecule, though some would condense or form larger ones."], "values": [{"quantity": "energy to take up the last ligand from its acid", "definition": "[the starting surface] + Hacac → [the surface with 1 acac on its Ni atom and 1 F fewer] + HF", "eV": {"r²SCAN+rVV10": -0.71, "HSE06-D3(BJ)": -0.63, "rev-vdW-DF2": -0.61, "RPBE": 0.2, "ωB97M-V": -0.74}, "agreement": "The 4 methods with dispersion agree on the sign, and span 0.13 eV, or 18% of r²SCAN+rVV10's value. RPBE, without dispersion, has the opposite sign to r²SCAN+rVV10."}, {"quantity": "energy for the atom to leave with its ligands", "definition": "[the surface with 1 acac on its Ni atom and 1 F fewer] → [the surface without its Ni atom and 2 F] + NiF(acac)", "eV": {"r²SCAN+rVV10": 5.38, "HSE06-D3(BJ)": 4.86, "rev-vdW-DF2": 3.91, "RPBE": 1.9, "ωB97M-V": 5.39}, "agreement": "The 4 methods with dispersion agree on the sign, and span 1.48 eV, or 28% of r²SCAN+rVV10's value. RPBE, without dispersion, has the same sign as r²SCAN+rVV10."}, {"quantity": "energy for the atom to leave as its plain halide", "definition": "[the starting surface] → [the surface without its Ni atom and 2 F] + NiF₂", "eV": {"r²SCAN+rVV10": 5.49, "HSE06-D3(BJ)": 5.05, "rev-vdW-DF2": 3.97, "RPBE": 2.62, "ωB97M-V": 5.47}, "agreement": "The 4 methods with dispersion agree on the sign, and span 1.52 eV, or 28% of r²SCAN+rVV10's value. RPBE, without dispersion, has the same sign as r²SCAN+rVV10."}, {"quantity": "energy of the whole removal from this site", "definition": "[the starting surface] + Hacac → [the surface without its Ni atom and 2 F] + NiF(acac) + HF", "eV": {"r²SCAN+rVV10": 4.67, "HSE06-D3(BJ)": 4.23, "rev-vdW-DF2": 3.31, "RPBE": 2.1, "ωB97M-V": 4.65}, "agreement": "The 4 methods with dispersion agree on the sign, and span 1.36 eV, or 29% of r²SCAN+rVV10's value. RPBE, without dispersion, has the same sign as r²SCAN+rVV10."}, {"quantity": "energy of the vacancy's healing", "definition": "[the surface without its Ni atom and 2 F] → [the surface without its Ni atom and 2 F, with its other metal atoms free to change sites]", "eV": {"HSE06-D3(BJ)": -0.96, "rev-vdW-DF2": -0.67, "RPBE": -0.61, "ωB97M-V": -1.03}}, {"quantity": "energy of the whole removal from the bulk crystal", "definition": "[one Ni atom's share of the bulk crystal] + Hacac → NiF(acac) + HF", "eV": {"r²SCAN+rVV10": 2.7, "HSE06-D3(BJ)": 2.41, "rev-vdW-DF2": 1.79, "RPBE": 1.01, "ωB97M-V": 2.66}, "agreement": "The 4 methods with dispersion agree on the sign, and span 0.91 eV, or 34% of r²SCAN+rVV10's value. RPBE, without dispersion, has the same sign as r²SCAN+rVV10."}, {"quantity": "energy to take up the last ligand from another reagent", "definition": "[the starting surface] + Sn(acac)₂ → [the surface with 1 acac on its Ni atom and 1 F fewer] + SnF(acac)", "eV": {"r²SCAN+rVV10": -0.94, "HSE06-D3(BJ)": -0.86, "rev-vdW-DF2": -0.87, "RPBE": -0.37, "ωB97M-V": -0.89}, "agreement": "The 4 methods with dispersion agree on the sign, and span 0.08 eV, or 9% of r²SCAN+rVV10's value. RPBE, without dispersion, has the same sign as r²SCAN+rVV10."}, {"quantity": "energy of the whole removal from this site by that reagent", "definition": "[the starting surface] + Sn(acac)₂ → [the surface without its Ni atom and 2 F] + NiF(acac) + SnF(acac)", "eV": {"r²SCAN+rVV10": 4.44, "HSE06-D3(BJ)": 4.0, "rev-vdW-DF2": 3.05, "RPBE": 1.53, "ωB97M-V": 4.5}, "agreement": "The 4 methods with dispersion agree on the sign, and span 1.45 eV, or 33% of r²SCAN+rVV10's value. RPBE, without dispersion, has the same sign as r²SCAN+rVV10."}], "notes": ["The energies of leaving and removal are to the vacancy at the atom's own site. Adding the energy of healing gives them once its neighbours have moved.", "HSE06-D3(BJ)'s values are less sure, since the program warned of the surface without its Ni atom and 2 F (dispersion reference change)."], "states": {"about": "All of these are r²SCAN+rVV10's, unless a key names another method. An atom's number is its place in the cell, and a bonded neighbour is any atom within about 1.3 times the sum of the covalent radii. Atoms' moments are Hirshfeld's. A slab's gap and edges are those of the whole thin slab at its k-points, surface states and underside included, so they aren't the material's own. Where a molecule has no bound empty level, its LUMO is a state of its box. The dipole is the whole cell's, and is positive where its positive end is on top. Numbers differ from state to state. Positions are those of the reacting atom, its ligands and their bonded neighbours, or of the atoms around a vacancy, with the vacuum along +z.", "each": [{"state": "the starting surface", "formula": "Ni₃₆F₇₂", "bonded_neighbours_Å": {"Ni36": "F79 1.94, F92 1.97, F89 1.97, F96 1.97, F82 1.97"}, "bonds_that_tie_it_to_the_surface_Å": {"Ni36": [1.94, 1.97, 1.97, 1.97, 1.97]}, "bader_charges_e": {"Ni36": 1.47}, "moments_muB": {"cell": 0.0, "Ni36": 1.75, "sizes on the other Ni": "1.72 to 1.75"}, "gap_eV": {"r²SCAN+rVV10": 1.68, "HSE06-D3(BJ)": 4.32}, "band_edges_from_the_vacuum_eV": {"r²SCAN+rVV10": {"highest_filled": -7.09, "lowest_empty": -5.41}, "HSE06-D3(BJ)": {"highest_filled": -8.61, "lowest_empty": -4.3}}, "dipole_e_Å": 0.01, "positions_Å": "Ni36 -0.57 4.46 13.76; F79 -0.59 4.43 11.82; F82 -2.53 4.34 13.92; F89 1.39 4.58 13.86; F92 -1.09 6.36 13.86; F96 -0.04 2.57 13.92"}, {"state": "the surface with 1 acac on its Ni atom and 1 F fewer", "formula": "Ni₃₆C₅H₇O₂F₇₁", "other_starts_relaxed_by_dft_lie_higher_by_eV": [0.0, 0.14, 0.14], "bonded_neighbours_Å": {"Ni36": "O108 1.93, F79 2.02, F92 2.02, F89 2.02, F96 2.03, F82 2.03"}, "bonds_that_tie_it_to_the_surface_Å": {"Ni36": [2.02, 2.02, 2.02, 2.03, 2.03]}, "ligands'_bonds_to_metal_atoms_Å": ["acac: O108–Ni36 1.93, O114–Ni25 2.00, O114–Ni27 2.00"], "rise_from_its_starting_place_Å": 0.1, "bader_charges_e": {"Ni36": 1.48, "O108": -1.23, "O114": -1.25, "sum over the ligands": -0.63}, "moments_muB": {"cell": 0.0, "Ni36": 1.73, "sizes on the other Ni": "1.72 to 1.75"}, "gap_eV": {"r²SCAN+rVV10": 1.57, "HSE06-D3(BJ)": 3.41}, "band_edges_from_the_vacuum_eV": {"r²SCAN+rVV10": {"highest_filled": -5.91, "lowest_empty": -4.34}, "HSE06-D3(BJ)": {"highest_filled": -6.61, "lowest_empty": -3.2}}, "dipole_e_Å": 0.8, "positions_Å": "Ni25 2.61 6.24 13.84; Ni27 0.08 8.04 13.84; Ni36 -0.51 4.54 13.87; F79 -0.59 4.43 11.86; F82 -2.54 4.38 13.88; F89 1.50 4.59 13.67; F92 -1.12 6.46 13.68; F96 0.00 2.57 13.88; O108 -0.50 4.54 15.80; C109 -0.18 4.99 16.92; C110 -0.71 4.22 18.11; C111 0.63 6.12 17.22; C112 1.24 7.00 16.36; C113 2.05 8.14 16.88; O114 1.17 6.90 15.06; H115 -1.20 4.88 18.81; H116 0.13 3.75 18.64; H117 -1.39 3.44 17.77; H118 0.77 6.32 18.28; H119 3.07 8.05 16.50; H120 2.09 8.18 17.97; H121 1.63 9.07 16.51"}, {"state": "Hacac", "formula": "C₅H₈O₂", "bonded_neighbours_Å": {"H1": "O8 1.03"}, "bader_charges_e": {"H1": 0.65, "O8": -1.2}}, {"state": "HF", "formula": "HF", "bonded_neighbours_Å": {"H1": "F2 0.92"}, "bader_charges_e": {"H1": 0.72, "F2": -0.72}}, {"state": "the surface without its Ni atom and 2 F", "formula": "Ni₃₅F₇₀", "other_starts_relaxed_by_dft_lie_higher_by_eV": [0.14, 0.14, 0.57], "bonded_neighbours_Å": {"F78": "Ni16 1.91, Ni18 1.91", "F91": "Ni27 1.89, Ni30 1.90", "F88": "Ni25 1.89, Ni35 1.90", "F81": "Ni21 1.89, Ni30 1.90", "F95": "Ni19 1.89, Ni35 1.90", "Ni27": "F91 1.89, F98 1.91, F92 1.96, F89 2.01, F90 2.06", "Ni25": "F88 1.89, F97 1.91, F86 1.96, F89 2.01, F87 2.06", "Ni21": "F81 1.89, F96 1.91, F83 1.96, F80 2.01, F82 2.06"}, "moments_muB": {"cell": -2.0, "sizes on the other Ni": "1.72 to 1.76"}, "gap_eV": {"r²SCAN+rVV10": 1.38, "HSE06-D3(BJ)": 4.0}, "dipole_e_Å": 0.45, "positions_Å": "Ni21 -3.81 2.78 13.78; Ni25 2.66 6.13 13.78; Ni27 -0.04 8.06 13.78; F78 -0.59 4.43 11.79; F81 -2.70 4.29 13.97; F88 1.55 4.61 13.94; F91 -1.11 6.51 13.94; F95 -0.04 2.39 13.97"}, {"state": "NiF(acac)", "formula": "NiC₅H₇O₂F", "other_starts_relaxed_by_dft_lie_higher_by_eV": [0.27], "bonded_neighbours_Å": {"Ni1": "F2 1.75, O9 1.87, O3 1.87"}, "bader_charges_e": {"Ni1": 1.27, "F2": -0.69, "O3": -1.19, "O9": -1.19}, "moments_muB": {"molecule": 2.0, "Ni1": 1.63, "F2": 0.15}, "homo_lumo_gap_eV": {"r²SCAN+rVV10": 2.18, "HSE06-D3(BJ)": 4.38}, "positions_Å": "Ni1 8.30 10.41 10.45; F2 7.44 11.74 11.19; O3 9.70 10.53 9.22; C4 9.83 9.77 8.20; C5 10.98 10.10 7.30; C6 8.99 8.68 7.91; C7 7.95 8.24 8.73; C8 7.17 7.01 8.36; O9 7.58 8.81 9.81; H10 11.90 10.12 7.89; H11 10.83 11.10 6.90; H12 11.08 9.39 6.48; H13 9.21 8.11 7.02; H14 7.23 6.30 9.18; H15 7.53 6.55 7.45; H16 6.12 7.28 8.25"}, {"state": "NiF₂", "formula": "NiF₂", "bonded_neighbours_Å": {"Ni1": "F3 1.70, F2 1.70"}, "bader_charges_e": {"Ni1": 1.26, "F3": -0.63}, "moments_muB": {"molecule": 2.0, "Ni1": 1.64, "F2": 0.18, "F3": 0.18}}, {"state": "the surface without its Ni atom and 2 F, with its other metal atoms free to change sites", "formula": "Ni₃₅F₇₀", "other_starts_relaxed_by_dft_lie_higher_by_eV": [0.0], "bonded_neighbours_Å": {"Ni27": "F91 1.92, F78 1.94, F81 1.98, F99 1.99, F97 2.00", "F78": "Ni27 1.94, Ni16 2.00, Ni18 2.00", "F91": "Ni27 1.92, Ni30 1.92", "F81": "Ni30 1.97, Ni27 1.98, Ni21 2.00", "Ni35": "F74 1.94, F85 1.96, F99 1.96, F93 1.99, F97 1.99", "Ni19": "F95 1.92, F98 1.96, F80 2.02, F94 2.04, F64 2.05, F99 2.05", "Ni25": "F89 1.89, F88 1.92, F86 1.97, F87 2.02, F97 2.03", "F88": "Ni25 1.92, Ni23 1.96"}, "moments_muB": {"cell": -2.0, "sizes on the other Ni": "1.72 to 1.77"}, "gap_eV": {"r²SCAN+rVV10": 1.51, "HSE06-D3(BJ)": 4.19}, "dipole_e_Å": 0.5}, {"state": "Sn(acac)₂", "formula": "SnC₁₀H₁₄O₄", "bonded_neighbours_Å": {"Sn1": "O8 2.15, O22 2.15, O2 2.26, O16 2.26"}, "bader_charges_e": {"Sn1": 1.45, "O22": -1.25}}, {"state": "SnF(acac)", "formula": "SnC₅H₇O₂F", "bonded_neighbours_Å": {"Sn1": "F2 1.96, O9 2.13, O3 2.13"}, "bader_charges_e": {"Sn1": 1.44, "F2": -0.76, "O9": -1.25}}]}, "run_times": ["r²SCAN+rVV10 relaxation in our DFT code, with the learned potential PET-MAD choosing the steps, 11 runs (105 to 121 atoms): 204 to 772 s each on 16 vCPUs (AMD EPYC, AMD EPYC 9755, Intel Xeon).", "r²SCAN+rVV10 single point in our DFT code, with a search for lower electronic states, 11 runs (105 to 121 atoms): 140 to 462 s each on 16 vCPUs (AMD EPYC, AMD EPYC 9755, Intel Xeon).", "search for low forms with the learned potential PET-MAD and D3(BJ), 6 runs (105 to 121 atoms): 2,127 to 3,221 s each on 16 vCPUs (AMD EPYC, Intel Xeon).", "rev-vdW-DF2 single point in our DFT code, with a search for lower electronic states, 4 runs (105 to 121 atoms): 124 to 277 s each on 16 vCPUs (AMD EPYC, AMD EPYC 9755, Intel Xeon).", "RPBE single point in our DFT code, with a search for lower electronic states, 4 runs (105 to 121 atoms): 66 to 189 s each on 16 vCPUs (AMD EPYC 9755, AMD EPYC 9R45, Intel Xeon).", "HSE06-D3(BJ) single point in our DFT code, with a search for lower electronic states, 3 runs (105 to 121 atoms): 355 to 1,352 s each on 16 vCPUs (AMD EPYC, Intel Xeon).", "ωB97M-V single point in our DFT code, with a search for lower electronic states, 3 runs (105 to 121 atoms): 1,122 to 6,798 s each on 16 vCPUs (AMD EPYC, Intel Xeon).", "anneals by molecular dynamics, and relaxations with a learned potential, and not DFT, 3 runs (105 to 121 atoms): 107 to 198 s each on one shared H100.", "search for a molecule's low forms with the learned potential OrbMol-v2, 6 runs (2 to 29 atoms): 16 to 932 s each on 8 vCPUs (AMD EPYC).", "r²SCAN+rVV10 relaxation of a molecule in our DFT code, with the learned potential OrbMol-v2 choosing the steps, 7 runs (2 to 29 atoms): 12 to 823 s each on 16 vCPUs (AMD EPYC, Intel Xeon).", "r²SCAN+rVV10 single point of a molecule in our DFT code, with a search for lower electronic states, 4 runs (2 to 16 atoms): 32 to 92 s each on 8 vCPUs (AMD EPYC).", "rev-vdW-DF2 single point of a molecule in our DFT code, with a search for lower electronic states, 4 runs (2 to 16 atoms): 18 to 34 s each on 8 vCPUs (AMD EPYC).", "RPBE single point of a molecule in our DFT code, with a search for lower electronic states, 4 runs (2 to 16 atoms): 9 to 20 s each on 8 vCPUs (AMD EPYC).", "HSE06-D3(BJ) single point of a molecule in our DFT code, with a search for lower electronic states, 4 runs (3 to 29 atoms): 13 to 19 s each on one H200.", "ωB97M-V single point of a molecule in our DFT code, with a search for lower electronic states, 4 runs (3 to 29 atoms): 18 to 29 s each on one H200.", "HSE06-D3(BJ) single point of a molecule in our DFT code, with a search for lower electronic states (2 atoms): 19 s on 8 vCPUs (AMD EPYC).", "ωB97M-V single point of a molecule in our DFT code, with a search for lower electronic states (2 atoms): 66 s on 8 vCPUs (AMD EPYC).", "HSE06-D3(BJ) single point in our DFT code, with a search for lower electronic states (105 atoms): 24 s on one H100.", "ωB97M-V single point in our DFT code, with a search for lower electronic states (105 atoms): 47 s on one H100.", "r²SCAN+rVV10 single point of a molecule in our DFT code, with a search for lower electronic states, 3 runs (16 to 29 atoms): 47 to 191 s each on 16 vCPUs (AMD EPYC, Intel Xeon).", "rev-vdW-DF2 single point of a molecule in our DFT code, with a search for lower electronic states, 2 runs (16 to 29 atoms): 32 to 90 s each on 16 vCPUs (AMD EPYC).", "RPBE single point of a molecule in our DFT code, with a search for lower electronic states, 2 runs (16 to 29 atoms): 17 to 76 s each on 16 vCPUs (AMD EPYC).", "HSE06-D3(BJ) single point of a molecule in our DFT code, with a search for lower electronic states (16 atoms): 261 s on 16 vCPUs (Intel Xeon).", "ωB97M-V single point of a molecule in our DFT code, with a search for lower electronic states (16 atoms): 1,436 s on 16 vCPUs (Intel Xeon).", "r²SCAN+rVV10 single point of the bulk crystal in our DFT code, with a search for lower electronic states (6 atoms): 13 s on 16 vCPUs (Intel Xeon).", "rev-vdW-DF2 single point of the bulk crystal in our DFT code, with a search for lower electronic states (6 atoms): 5 s on 16 vCPUs (AMD EPYC).", "RPBE single point of the bulk crystal in our DFT code, with a search for lower electronic states (6 atoms): 11 s on 16 vCPUs (AMD EPYC).", "HSE06-D3(BJ) single point of the bulk crystal in our DFT code, with a search for lower electronic states (6 atoms): 12 s on one H100.", "ωB97M-V single point of the bulk crystal in our DFT code, with a search for lower electronic states (6 atoms): 13 s on one H100."]}